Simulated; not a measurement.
{"formula": "HgFeHF6", "space_group": "P1", "property": "magnetic ground state among collinear orders", "method": {"name": "r²SCAN+U (U = 2.5 eV on Fe)", "program": "dft", "known_error": "On oxides and halides with a U in our tests, it told rightly whether a magnet has a net moment or is an antiferromagnet in 158 of 184, missed measured ordered moments by 0.3 μB on average, and gave an order to 10 of 11 that really have none. Its competing phases and elements may have used any of our builds. Put on one zero, their energies agreed within 0.13 meV per atom in nine of ten, but about one magnetic run in fifty ended in another state."}, "notes": ["The moments are spins alone, and a site's is that within a sphere whose radius is about 0.4 of its atom's shortest bond.", "A label such as F1 counts that element's sites, in the structure's order.", "The values with spin–orbit coupling rest on a further run, with no atom moved and the spins started along c. All the others leave it out.", "In our tests on five chlorides and bromides, the gap in r²SCAN with a U was up to 1.5 eV too narrow. We have tested no fluoride, whose gap may be several eV too narrow."], "caution": "Some of these results are doubtful; see the notes after them.", "structure": {"cell": {"a": 4.718, "b": 5.051, "c": 5.189, "alpha": 91.93, "beta": 113.26, "gamma": 91.92}, "sites": [["Hg", "1a", 0, 0, 0], ["Fe", "1a", 0.3388, 0.4671, 0.6517], ["H", "1a", 0.8023, 0.7088, 0.4515], ["F", "1a", -0.0005, 0.2538, 0.636], ["F", "1a", 0.3218, 0.7233, 0.9303], ["F", "1a", 0.3369, 0.2816, 0.3307], ["F", "1a", 0.6224, 0.2735, 0.9354], ["F", "1a", 0.635, 0.7312, 0.5961], ["F", "1a", 0.9711, 0.7007, 0.3694]], "relaxed_in": "r²SCAN+U (U = 2.5 eV on Fe)", "starting_structure": "a calculated one from the Alexandria database"}, "values": {"magnetic_order": "antiferromagnetic", "kind_of_order_is_decided_in_this_method": true, "net_moment_μB_per_formula_unit": 0.0, "site_moments_μB": {"Fe": [4.01, -4.01], "F1": [0.12, -0.12], "F2": [0.08, -0.08], "F3": [0.11, -0.11], "F4": [0.11, -0.11], "F5": [0.04, -0.04]}, "with_spin_orbit": {"sizes_of_spin_moments_μB": {"Fe": 4.0}}, "without_it_on_the_same_k_points": {"sizes_of_spin_moments_μB": {"Fe": 4.01}}, "list_of_orders": [{"order": "the ground state's order (spins opposed in all of the Fe–Fe pairs at 4.72 Å, all at 5.05 Å and none at 5.19 Å)", "energy_meV_per_magnetic_atom": -4.2}, {"order": "spins opposed in none of the Fe–Fe pairs at 4.72 Å, none at 5.05 Å and all at 5.19 Å", "energy_meV_per_magnetic_atom": -3.0}, {"order": "spins opposed in none of the Fe–Fe pairs at 4.72 Å, all at 5.05 Å and all at 5.19 Å", "energy_meV_per_magnetic_atom": -2.7}, {"order": "spins opposed in all of the Fe–Fe pairs at 4.72 Å, all at 5.05 Å and all at 5.19 Å", "energy_meV_per_magnetic_atom": -2.5}, {"order": "parallel spins", "energy_meV_per_magnetic_atom": 0}]}, "ground_state": {"method": "r²SCAN+U", "program": "dft", "energy_above_hull_meV_per_atom": 68}, "notes_on_the_results": {"notes": ["By their coarse meshes of k-points, the list's energies can be several meV off.", "Spins are opposed in all of the Fe–Fe pairs at 4.72 Å and in all at 5.05 Å. The spins form alternating (1 −1 0) layers, 3.4 Å apart.", "This is the lowest state found from nine collinear starts. The list's distances and energies, per Fe, are from rougher runs with fewer k-points, on the structure relaxed from parallel spins. With the full k-points, and relaxed only where that promised a gain, this state lies 4.2 meV per Fe below parallel spins. Relaxing this order promised next to no gain, so its structure is the one to which the parallel start relaxed. The list leaves out further states, from −2.2 up."]}}